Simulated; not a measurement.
{"formula": "La2O3", "space_group": "P-3m1", "property": "point defect", "of": {"defect": "Mo on La's site"}, "method": {"name": "HSE06 supercell at one k-point, with the atoms relaxed from where r²SCAN left them after a search in PBEsol, and corrected for its size, with r²SCAN's changes of energy in a larger supercell of 120 atoms", "program": "VASP 6.6.1, with our DFT code for the band gap and the permittivities, and pydefect 0.10.1 for the correction", "known_error": "Twelve levels of V to Ni in five semiconductors, none an oxide or halide, lay 0.2 eV too near the valence band on average and up to 0.75; those tests had no larger supercell, no relaxation in the hybrid and no 4d or 5d guest. This method failed a later check on impurities of many sorts, though it would have passed without the cases in Ge. It missed 11 of 52 measured levels, and we allowed at most a fifth. With each missed one put at a band edge, it was off by 17% of the gap on average, and a guess of mid-gap by 24%. That leaves out 54 more, which it hadn't settled or hadn't been run for. Of the 33 in hosts other than Ge it missed 2, and was off by 9%, against that guess's 24%."}, "notes": ["Charges from +4 to −3 were calculated, in a supercell of 60 atoms whose images lie 10.0 Å apart. There, at one mean-value k-point, away from Γ, VASP relaxed 40 defect structures with PBEsol, and then, with r²SCAN, the best at each charge that the defect held. A relaxation stops, often at its first step in the second functional, once it is predicted to gain under 4 meV more in the first or 8 meV in the second, and that gain is counted. One that runs out of steps may have up to 50 meV left. The size correction (after Kumagai and Oba) uses a static permittivity of 26 to 27 by axis.", "Where Mo has a partly filled d or f shell, its levels are less sure, since its starting structures and spins come from semilocal functionals, and a hybrid too can misplace such a shell. Much of the conduction-band bottom lies on La, whose 4f levels r²SCAN misplaces, so the defect's levels are less sure than usual.", "Each charge's spin was chosen at a k-point that splits degenerate levels, and in PBEsol unless another came close there, so a higher one may be the true one. Only the nearest neighbours are listed, so longer bonds may be left out.", "The remaining notes are on the crystal's structure and ground state.", "The gap in r²SCAN is typically 20 to 30% too narrow, by our tests."], "caution": "Some of these results are doubtful; see the notes after them.", "values": {"host_band_gap_eV": 5.28, "stable_charges": [4, 3, 2, 1, -1, -2], "transition_levels": [{"charges": "+4/+3", "above_valence_band_eV": 0.54, "below_conduction_band_eV": 4.74}, {"charges": "+3/+2", "above_valence_band_eV": 2.32, "below_conduction_band_eV": 2.96}, {"charges": "+2/+1", "above_valence_band_eV": 3.14, "below_conduction_band_eV": 2.13}, {"charges": "+1/-1", "above_valence_band_eV": 3.84, "below_conduction_band_eV": 1.44}, {"charges": "-1/-2", "above_valence_band_eV": 4.04, "below_conduction_band_eV": 1.24}], "capture_of_a_carrier": {"charge_before": 3, "captures": "electron", "zero_phonon_line_eV": 2.96, "relaxation_energy_eV": 1.14, "mean_phonon_energy_meV": 79, "huang_rhys_factor": 14.6, "classical_barrier_to_nonradiative_capture_eV": 0.72, "emission_peak_if_radiative_eV": 1.81, "emission_width_at_300_K_eV": 0.74}}, "structure": {"cell": {"a": 3.935, "c": 6.126}, "sites": [["La", "2d", "1/3", "2/3", 0.2461], ["O", "1a", 0, 0, 0], ["O", "2d", "1/3", "2/3", 0.6461]], "relaxed_in": "r²SCAN", "starting_structure": "a calculated one from the Materials Project"}, "ground_state": {"method": "r²SCAN", "program": "our DFT code", "energy_above_hull_meV_per_atom": 0, "magnetic_order": "none"}, "notes_on_the_results": {"notes": ["VASP then relaxed the perfect cell and eight of the defect's structures in HSE06, on the same lattice. The perfect cell's atoms moved by up to 0.01 Å, which gained 0.01 eV, and the defect's structures were given the same moves beforehand. The valence-band top is the perfect cell's highest level, moved by r²SCAN's step from its k-point to the true top. The gap of 5.28 eV is HSE06's by our DFT code on r²SCAN's structure, less the 0.01 eV by which relaxing narrowed it at the cell's k-point.", "With r²SCAN, VASP also relaxed the states that are stable or nearly so in a larger supercell, of 120 atoms whose images lie 13.6 Å apart, and corrected them likewise. That changed their energies by −0.21 eV at +4, −0.19 eV at +3, −0.18 eV at +2, −0.08 eV at +1, +0.04 eV at 0, +0.05 eV at −1, +0.09 eV at −2 and +0.11 eV at −3. HSE06 wasn't run in that cell, and its energies at those charges are given the same changes.", "As the Fermi level rises through the gap, the defect's charge goes from +4 to +3, then +2, then +1, then −1, then −2. (+4/+3) lies 0.54 eV above the valence-band top and 4.74 eV below the conduction-band bottom. (+3/+2) lies 2.32 eV above the valence-band top and 2.96 eV below the conduction-band bottom. (+2/+1) lies 3.14 eV above the valence-band top and 2.13 eV below the conduction-band bottom. (+1/−1) lies 3.84 eV above the valence-band top and 1.44 eV below the conduction-band bottom. It takes more than one electron at once (negative U), and there the charge 0 lies 0.10 eV higher. (−1/−2) lies 4.04 eV above the valence-band top and 1.24 eV below the conduction-band bottom.", "Counting from the valence-band top, the study from r²SCAN's energies, in HSE06's gap of 5.29 eV on r²SCAN's structure, has (+3/+2) at 2.55 eV; (+2/+1) at 3.16 eV; (+1/−1) at 3.88 eV; (−1/−2) at 3.99 eV; (−2/−3) at 5.16 eV.", "At a charge of +3, it has 5 O at 1.77 to 1.97 Å, where La had 7 O at 2.36 to 2.73 Å (of which 2 O are now 3.44 to 3.48 Å away), and lies 0.4 Å off the site, and 2 O atoms have moved 1.0 Å towards the defect's site. At a charge of +2, with one unpaired electron and 87% of the atoms' spin on one Mo, it has 5 O at 1.77 to 2.00 Å, where La had 7 O at 2.36 to 2.73 Å (of which 2 O are now 3.43 Å away), and lies 0.4 Å off the site, and one O atom has moved 1.1 Å towards the defect's site. At a charge of +4, with one unpaired electron and 83% of the atoms' spin on one O, it has 5 O at 1.76 to 1.95 Å, where La had 7 O at 2.36 to 2.73 Å (of which 2 O are now 3.32 to 3.50 Å away), and lies 0.5 Å off the site, and one O atom has moved 1.2 Å towards the defect's site. At a charge of +1, with two unpaired electrons and 91% of the atoms' spin on one Mo, it has 5 O at 1.95 to 2.10 Å, where La had 7 O at 2.36 to 2.73 Å (of which 2 O are now 3.39 Å away), and lies 0.4 Å off the site. At a charge of −1, with two unpaired electrons and 90% of the atoms' spin on one Mo, it has 4 O at 1.98 to 2.09 Å, where La had 7 O at 2.36 to 2.73 Å (of which 3 O are now 3.53 to 3.81 Å away), and lies 1.0 Å off the site.", "The defect's own relaxation in HSE06 gained 0.37 eV at +4, 0.05 eV at +3, 0.03 eV at +2, 0.02 eV at +1, 0.02 eV at 0, 0.02 eV at −1, 0.02 eV at −2 and 0.03 eV at −3.", "At a charge of +3 the defect can capture an electron from the conduction-band bottom, which frees 2.96 eV. The atoms then move, by 3.0 amu^½ Å in mass-weighted distance, and give 1.14 eV to phonons, so the emission peaks at 1.81 eV. Of that relaxation, 0.40 eV is the correction for the cell's size, mostly for the ions' polarisation beyond it. The motion and its forces are only those within the cell. By the forces that set off that motion, the phonons' mean energy is 79 meV, and so the Huang–Rhys factor is 15. That makes the band 0.71 eV wide at half its height in the cold, and 0.74 eV at 300 K. The two states' parabolas cross 0.72 eV up, which is the classical barrier to capture without light. Any error in HSE06's gap passes into these energies. Stiff modes rule the phonons' mean energy, so the Huang–Rhys factor is a lower bound. This isn't the light of a transition within Mo's own d or f shells, which wasn't calculated. In our one test, HSE06 put the emission of C in GaN 0.6 eV too low.", "In the study in r²SCAN, the last hole at a charge of +4 is bound hardly more deeply, if at all, than one that traps itself in the perfect crystal, which gains 0.50 eV with its self-interaction avoided. So it may belong or pass to the host, and that charge may not be stable. HSE06 often makes so wide a gap too narrow, by a few tenths of an eV or, in the widest, by over 2 eV, so levels may lie further from one edge or both than is given, and one just inside the true gap may be missed.", "The functionals r²SCAN, HSE06 and DD-RSH-CAM agree that this defect can turn positive (a donor level) or negative (an acceptor level), but not on its charges: in r²SCAN it is stable at a charge of +3, +2, +1, −1, −2 and −3; in HSE06 at +4, +3, +2, +1, −1 and −2; in DD-RSH-CAM at +4, +3, +2, +1, −1, −2 and −3. A level counts here however deep it is, and needn't dope the crystal. Of the levels that can be compared, (+4/+3) differs most: HSE06 and DD-RSH-CAM put it 10% and 25% of the way up their gaps, and differ by 15% of the gap. These results aren't independent: each hybrid starts from r²SCAN's structures and spins and tries no other charge, and r²SCAN takes HSE06's band edges.", "Across a series of dopants on La's site in this crystal, r²SCAN and HSE06 mostly agree on the trend of the levels that both give as values. Among 10 dopants, 46 pairs of those levels have the same charges and lie at least 5% of the gap apart in some functional, and both put 45 of these pairs in the same order. That leaves out any level that one of them doesn't settle, on which they may agree less. On whether a dopant can turn positive, negative, both or neither anywhere in the gap, they agree for 9 of the 9 whose stable charges both give. DD-RSH-CAM has too few of those levels to be compared."]}, "run_times": {"this_property": ["Our DFT code, r²SCAN single point (5 atoms, 144 k-points): 5 s on 4 vCPUs (AMD EPYC).", "Our DFT code, HSE06 single point with band energies (5 atoms, 75 k-points, bands at 7 k-points): 27 s on 16 vCPUs (AMD EPYC).", "Our DFT code, r²SCAN single point with band energies (5 atoms, 288 k-points, bands at 4 k-points): 5 s on 4 vCPUs (AMD EPYC).", "Our DFT code, r²SCAN DFPT Γ-point phonons, permittivity and Born charges with their ground state (5 atoms, 144 k-points, further k-points of its own for the field's response): 17 s on 4 vCPUs (AMD EPYC).", "pydefect, finite-size charge corrections, 60 runs: 1 to 4 s each on 4 vCPUs, summing to 2.6 min.", "Its runs, timed or not, include those on the perfect crystal, and the semilocal search for the defect's structures."]}}